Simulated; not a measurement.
{"formula": "CdPuO2(TeO3)2", "space_group": "C2/m", "property": "band gap", "method": {"name": "HSE06, without phonons or spin–orbit coupling", "program": "dft", "known_error": "We have no test on such magnets, and in our tests on four magnetic dioxides of actinides HSE06 missed the measured gap by 0.3 eV on average."}, "notes": ["The least direct gap is taken within one spin.", "HSE06's band edges were sought on its k-mesh, at points where the ground state's bands lie at or near their edges, and where its own levels pointed to a narrower gap. So a place that symmetry doesn't fix is usually taken from those bands, and is only rough.", "Spin–orbit coupling, which is left out, splits a partly filled f shell, and may change this gap markedly.", "Coordinates of k are in the reciprocal axes of the conventional cell.", "The remaining notes are on the crystal's structure and ground state.", "A partly filled 5f shell has several states in r²SCAN, and a calculation can end in one that is up to 0.1 eV per atom above the lowest, with another gap and another ranking of the magnetic orders.", "r²SCAN puts the filled 5f levels of plutonium too high and the empty ones too low, so the real gap may be much wider than r²SCAN's, as it was by 1.5 to 2 eV in our tests of three dioxides.", "r²SCAN+rVV10 can choose the wrong magnetic order, or give one to a crystal that really has none."], "caution": "The crystal's structure or ground state is in some doubt; see the notes after the results.", "values": {"band_gap_eV": 2.71, "gap_type": "between opposite spins", "valence_top_at": "zone-boundary point k = (0, 0, 0.5)", "conduction_bottom_at": "zone-boundary point k = (0.5, 0.5, −0.5)", "least_direct_gap_eV": 2.96, "least_direct_gap_at": "near k = (0.25, 0.25, 0.42)", "band_gap_with_spin_orbit_eV": null}, "structure": {"cell": {"a": 12.99, "b": 5.981, "c": 5.032, "beta": 110.18}, "sites": [["Cd", "2a", 0, 0, 0], ["Pu", "2d", 0, 0.5, 0.5], ["Te", "4i", 0.1992, 0, 0.7309], ["O", "4i", 0.1627, 0, 0.3423], ["O", "4i", 0.4157, 0, 0.7084], ["O", "8j", 0.1016, 0.223, 0.7755]], "relaxed_in": "r²SCAN+rVV10", "starting_structure": "a calculated one from the Alexandria database"}, "ground_state": {"method": "r²SCAN+rVV10", "program": "dft", "energy_above_hull_meV_per_atom": 97, "band_gap_eV": 1.52, "band_gap_with_spin_orbit_eV": 1.35, "magnetic_order": "ferromagnetic", "kind_of_order_is_decided_in_this_method": false}, "notes_on_the_results": {"notes": ["The valence top is in the minority spin, and the conduction bottom in the other.", "HSE06 with spin–orbit coupling isn't set up here for magnets. The change that the coupling makes in r²SCAN+rVV10 would leave a gap of 2.53 eV, but what it does to this partly filled shell there needn't hold in HSE06.", "The remaining notes are on the crystal's structure and ground state.", "The ground state's moments on plutonium are the spins alone, without the orbital moments that spin–orbit coupling brings. The real moments on plutonium, and their order, may be quite different, or they may vanish.", "The magnetic order is undecided, since the lowest states are too close to rank with confidence."]}, "run_times": {"this_property": ["HSE06 single point with band energies, 2 runs (12 atoms, 48 k-points, bands at 5 k-points, spin-polarised): 2.5 to 3.5 min each on 16 vCPUs (Intel Xeon).", "PBEsol+U single point, 3 runs (12 atoms, 16 k-points, spin-polarised): 9 to 17 s each on 4 vCPUs, summing to 38 s.", "PBEsol+U search for the lowest filling of the orbitals (12 atoms, 16 k-points, spin-polarised, light settings): 89 s on 4 vCPUs (Intel Xeon).", "Together these used 1.7 vCPU-hours."]}}